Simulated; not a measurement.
{"formula": "In(NO3)3", "space_group": "Cc", "property": "point defect", "of": {"defect": "Mg on In's site"}, "method": {"name": "HSE06 supercell at one k-point, with the atoms held where r²SCAN left them after a search in PBEsol, and corrected for its size", "program": "VASP 6.6.1, with our DFT code for the band gap and the permittivities, and pydefect 0.10.1 for the correction"}, "notes": ["Charges from +1 to −1 were calculated, in a supercell of 104 atoms whose images lie 11.7 Å apart. There, at one mean-value k-point, away from Γ, VASP relaxed eight defect structures with PBEsol, and then, with r²SCAN, the best at each charge that the defect held. A relaxation stops, often at its first step in the second functional, once it is predicted to gain under 4 meV more in the first or 8 meV in the second, and that gain is counted. One that runs out of steps may have up to 50 meV left. The size correction (after Kumagai and Oba) uses a static permittivity of 4.3 to 5.6 by axis.", "The remaining notes are on the crystal's structure and ground state.", "The gap in r²SCAN is typically 20 to 30% too narrow, by our tests."], "caution": "Some of these results are doubtful; see the notes after them.", "structure": {"cell": {"a": 13.713, "b": 7.641, "c": 8.842, "beta": 122.23}, "sites": [["In", "4a", 0, 0.2292, 0], ["N", "4a", 0.0294, 0.4918, 0.7616], ["N", "4a", 0.2309, 0.162, 0.1845], ["N", "4a", 0.4321, 0.4388, 0.6996], ["O", "4a", 0.0424, 0.3321, 0.8116], ["O", "4a", 0.0559, 0.3864, 0.3635], ["O", "4a", 0.1615, 0.0593, 0.0649], ["O", "4a", 0.1908, 0.2958, 0.2156], ["O", "4a", 0.3361, 0.1312, 0.2678], ["O", "4a", 0.3648, 0.3312, 0.5858], ["O", "4a", 0.4074, 0.5103, 0.8023], ["O", "4a", 0.4879, 0.0118, 0.5952], ["O", "4a", 0.5246, 0.4723, 0.7075]], "relaxed_in": "r²SCAN", "starting_structure": "a calculated one from the Alexandria database"}, "values": {"stable_charges": null, "transition_levels": null}, "ground_state": {"method": "r²SCAN", "program": "our DFT code", "energy_above_hull_meV_per_atom": 0, "magnetic_order": "none"}, "notes_on_the_results": {"notes": ["VASP then ran HSE06 on three of the defect's structures and on the perfect cell, with the atoms held. Those are the states that were stable in r²SCAN or might become so, and the hybrid hasn't tested any other charge. The valence-band top is the perfect cell's highest level, moved by r²SCAN's step from its k-point to the true top, and the gap of 5.3 eV is HSE06's by our DFT code.", "Its levels in HSE06 aren't settled, since not every run finished soundly.", "Counting from the valence-band top, the study from r²SCAN's energies, in the same gap, has (+1/0) at 0.62 eV; (0/−1) at 1.46 eV. Not all of that study's levels are settled.", "These further numbers aren't settled. HSE06 has only a state at a charge of −1, and so no level.", "The remaining notes are on the crystal's structure and ground state.", "The crystal's relaxation moved far from the starting structure."], "on_the_method": {"known_error": "Only two deep acceptors' levels were checked, which were 0.06 and 0.13 eV deeper than measured."}}, "run_times": {"this_property": ["Our DFT code, r²SCAN single point (26 atoms, 3×3×3 k-mesh): 17 s on 4 vCPUs (AMD EPYC).", "Our DFT code, HSE06 single point with band energies (26 atoms, 16 k-points, bands at 1 k-point): 93 s on 16 vCPUs (AMD EPYC).", "Our DFT code, r²SCAN single point with band energies (26 atoms, 60 k-points, bands at 4 k-points): 12 s on 16 vCPUs (AMD EPYC).", "Our DFT code, r²SCAN DFPT Γ-point phonons, permittivity and Born charges with their ground state (26 atoms, 3×3×3 k-mesh, further k-points of its own for the field's response): 82 s on 16 vCPUs (AMD EPYC).", "pydefect, finite-size charge corrections, 16 runs: 2 to 3 s each on 4 vCPUs, summing to 37 s.", "Its runs, timed or not, include those on the perfect crystal, and the semilocal search for the defect's structures."]}}